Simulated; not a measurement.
{"formula": "Sr2PtO4", "space_group": "I4_1/acd", "property": "infrared spectrum", "method": {"name": "r²SCAN, from the harmonic vibrations at Γ and the Born charges", "program": "dft", "known_error": "In our tests of r²SCAN on 200 measured infrared and Raman lines of 41 crystals, half of the frequencies were within 1.6% and nine in ten within 7%, soft ones worst, but no intensity was compared with a measurement."}, "notes": ["By symmetry, the optical modes are 3A1g + 5B1g + 4B2g + 13Eg, seen in Raman spectra alone; 4A2u + 12Eu, seen in infrared spectra alone; and 4A1u + 4A2g + 4B1u + 3B2u, seen in neither.", "Only a few kinds of bond are examined in naming a mode's motion, so it may also stretch others.", "The lines are at their harmonic, transverse frequencies, and a negative one is imaginary. Stability away from Γ wasn't calculated. Intensities are areas, averaged over directions and for a mole of the formula as it's written. A relative one has the largest as 100, and is null where symmetry forbids the line. Brackets give the direction of the field that is absorbed. Only the main shares of the kinetic energy are given.", "The values leave out spin–orbit coupling."], "caution": "Some of these results are doubtful; see the notes after them.", "values": {"infrared_active_lines": 16, "strongest_line_cm-1": 633, "its_intensity_km_per_mol": 2047, "total_intensity_km_per_mol": 4573, "highest_polar_longitudinal_frequency_cm-1": 707, "lines": [{"frequency_cm-1": -16, "symmetry": "Eu (⊥ c)", "relative_intensity": 0, "raman_active": false, "kinetic_energy": "Sr 81%, O 19%"}, {"frequency_cm-1": 55, "symmetry": "Eg", "relative_intensity": null, "raman_active": true, "kinetic_energy": "Sr 74%, O 25%"}, {"frequency_cm-1": 57, "symmetry": "Eg", "relative_intensity": null, "raman_active": true, "kinetic_energy": "Pt 59%, Sr 24%, O 17%"}, {"frequency_cm-1": 94, "symmetry": "Eu (⊥ c)", "relative_intensity": 7, "raman_active": false, "kinetic_energy": "Sr 80%"}, {"frequency_cm-1": 98, "symmetry": "Eg", "relative_intensity": null, "raman_active": true, "kinetic_energy": "Sr 91%"}, {"frequency_cm-1": 111, "symmetry": "Eu (⊥ c)", "relative_intensity": 4, "raman_active": false, "kinetic_energy": "Sr 78%"}, {"frequency_cm-1": 113, "symmetry": "B1g", "relative_intensity": null, "raman_active": true, "kinetic_energy": "Pt 74%, Sr 15%"}, {"frequency_cm-1": 114, "symmetry": "A2g", "relative_intensity": null, "raman_active": false, "kinetic_energy": "Sr 83%, O 17%"}, {"frequency_cm-1": 114, "symmetry": "B1u", "relative_intensity": null, "raman_active": false, "kinetic_energy": "Sr 83%, O 17%"}, {"frequency_cm-1": 115, "symmetry": "Eg", "relative_intensity": null, "raman_active": true, "kinetic_energy": "Sr 86%"}, {"frequency_cm-1": 133, "symmetry": "Eu (⊥ c)", "relative_intensity": 5, "raman_active": false, "kinetic_energy": "Sr 63%, Pt 29%"}, {"frequency_cm-1": 136, "symmetry": "Eg", "relative_intensity": null, "raman_active": true, "kinetic_energy": "Sr 67%, Pt 26%"}, {"frequency_cm-1": 160, "symmetry": "B2g", "relative_intensity": null, "raman_active": true, "kinetic_energy": "Sr 48%, Pt 45%"}, {"frequency_cm-1": 160, "symmetry": "A1u", "relative_intensity": null, "raman_active": false, "kinetic_energy": "Sr 48%, Pt 45%"}, {"frequency_cm-1": 165, "symmetry": "B1g", "relative_intensity": null, "raman_active": true, "kinetic_energy": "Sr 70%, Pt 19%"}, {"frequency_cm-1": 176, "symmetry": "A2u (∥ c)", "relative_intensity": 5, "raman_active": false, "kinetic_energy": "Sr 53%, Pt 45%"}, {"frequency_cm-1": 178, "symmetry": "B2u", "relative_intensity": null, "raman_active": false, "kinetic_energy": "Sr 87%"}, {"frequency_cm-1": 188, "symmetry": "B2g", "relative_intensity": null, "raman_active": true, "kinetic_energy": "Sr 50%, Pt 46%"}, {"frequency_cm-1": 188, "symmetry": "A1u", "relative_intensity": null, "raman_active": false, "kinetic_energy": "Sr 50%, Pt 46%"}, {"frequency_cm-1": 193, "symmetry": "Eu (⊥ c)", "relative_intensity": 3, "raman_active": false, "kinetic_energy": "Pt 49%, O 29%, Sr 21%"}, {"frequency_cm-1": 194, "symmetry": "Eg", "relative_intensity": null, "raman_active": true, "kinetic_energy": "Pt 53%, O 26%, Sr 21%"}, {"frequency_cm-1": 198, "symmetry": "A1g", "relative_intensity": null, "raman_active": true, "kinetic_energy": "Sr 89%"}, {"frequency_cm-1": 204, "symmetry": "Eu (⊥ c)", "relative_intensity": 0, "raman_active": false, "kinetic_energy": "O 85%"}, {"frequency_cm-1": 219, "symmetry": "Eg", "relative_intensity": null, "raman_active": true, "kinetic_energy": "O 75%, Sr 20%"}, {"frequency_cm-1": 226, "symmetry": "Eu (⊥ c)", "relative_intensity": 0, "raman_active": false, "kinetic_energy": "O 75%, Sr 21%"}, {"frequency_cm-1": 227, "symmetry": "Eg", "relative_intensity": null, "raman_active": true, "kinetic_energy": "O 89%"}, {"frequency_cm-1": 288, "symmetry": "Eu (⊥ c)", "relative_intensity": 21, "raman_active": false, "kinetic_energy": "O 92%"}, {"frequency_cm-1": 297, "symmetry": "Eg", "relative_intensity": null, "raman_active": true, "kinetic_energy": "O 93%"}, {"frequency_cm-1": 315, "symmetry": "Eu (⊥ c)", "relative_intensity": 0, "raman_active": false, "kinetic_energy": "O 94%"}, {"frequency_cm-1": 315, "symmetry": "Eg", "relative_intensity": null, "raman_active": true, "kinetic_energy": "O 94%"}, {"frequency_cm-1": 327, "symmetry": "A2g", "relative_intensity": null, "raman_active": false, "kinetic_energy": "O 84%, Sr 16%"}, {"frequency_cm-1": 327, "symmetry": "B1u", "relative_intensity": null, "raman_active": false, "kinetic_energy": "O 84%, Sr 16%"}, {"frequency_cm-1": 334, "symmetry": "Eg", "relative_intensity": null, "raman_active": true, "kinetic_energy": "O 81%, Pt 17%"}, {"frequency_cm-1": 334, "symmetry": "Eu (⊥ c)", "relative_intensity": 0, "raman_active": false, "kinetic_energy": "O 81%, Pt 17%"}, {"frequency_cm-1": 343, "symmetry": "A2u (∥ c)", "relative_intensity": 16, "raman_active": false, "kinetic_energy": "O 91%"}, {"frequency_cm-1": 354, "symmetry": "B1g", "relative_intensity": null, "raman_active": true, "kinetic_energy": "O 86%"}, {"frequency_cm-1": 369, "symmetry": "A1g", "relative_intensity": null, "raman_active": true, "kinetic_energy": "O 89%"}, {"frequency_cm-1": 371, "symmetry": "B2u", "relative_intensity": null, "raman_active": false, "kinetic_energy": "O 91%"}, {"frequency_cm-1": 457, "symmetry": "B2g", "relative_intensity": null, "raman_active": true, "kinetic_energy": "O 97%"}, {"frequency_cm-1": 457, "symmetry": "A1u", "relative_intensity": null, "raman_active": false, "kinetic_energy": "O 97%"}, {"frequency_cm-1": 466, "symmetry": "A2u (∥ c)", "relative_intensity": 60, "raman_active": false, "kinetic_energy": "O 92%", "motion": "stretches Pt–O"}, {"frequency_cm-1": 467, "symmetry": "Eu (⊥ c)", "relative_intensity": 3, "raman_active": false, "kinetic_energy": "O 90%"}, {"frequency_cm-1": 467, "symmetry": "Eg", "relative_intensity": null, "raman_active": true, "kinetic_energy": "O 90%"}, {"frequency_cm-1": 497, "symmetry": "B2g", "relative_intensity": null, "raman_active": true, "kinetic_energy": "O 92%", "motion": "stretches Pt–O"}, {"frequency_cm-1": 497, "symmetry": "A1u", "relative_intensity": null, "raman_active": false, "kinetic_energy": "O 92%", "motion": "stretches Pt–O"}, {"frequency_cm-1": 541, "symmetry": "A2g", "relative_intensity": null, "raman_active": false, "kinetic_energy": "O 100%", "motion": "stretches Pt–O"}, {"frequency_cm-1": 541, "symmetry": "B1u", "relative_intensity": null, "raman_active": false, "kinetic_energy": "O 100%", "motion": "stretches Pt–O"}, {"frequency_cm-1": 555, "symmetry": "A1g", "relative_intensity": null, "raman_active": true, "kinetic_energy": "O 100%", "motion": "stretches Pt–O"}, {"frequency_cm-1": 570, "symmetry": "B1g", "relative_intensity": null, "raman_active": true, "kinetic_energy": "O 92%", "motion": "stretches Pt–O"}, {"frequency_cm-1": 582, "symmetry": "B2u", "relative_intensity": null, "raman_active": false, "kinetic_energy": "O 96%", "motion": "stretches Pt–O"}, {"frequency_cm-1": 632, "symmetry": "Eg", "relative_intensity": null, "raman_active": true, "kinetic_energy": "O 92%", "motion": "stretches Pt–O"}, {"frequency_cm-1": 633, "symmetry": "Eu (⊥ c)", "relative_intensity": 100, "raman_active": false, "kinetic_energy": "O 92%", "motion": "stretches Pt–O"}, {"frequency_cm-1": 706, "symmetry": "A2g", "relative_intensity": null, "raman_active": false, "kinetic_energy": "O 100%", "motion": "stretches Pt–O"}, {"frequency_cm-1": 706, "symmetry": "B1u", "relative_intensity": null, "raman_active": false, "kinetic_energy": "O 100%", "motion": "stretches Pt–O"}, {"frequency_cm-1": 707, "symmetry": "A2u (∥ c)", "relative_intensity": 0, "raman_active": false, "kinetic_energy": "O 100%", "motion": "stretches Pt–O"}, {"frequency_cm-1": 707, "symmetry": "B1g", "relative_intensity": null, "raman_active": true, "kinetic_energy": "O 100%", "motion": "stretches Pt–O"}]}, "structure": {"origin_choice": 2, "cell": {"a": 5.494, "c": 26.05}, "sites": [["Sr", "16d", 0, 0.25, 0.0499], ["Pt", "8a", 0, 0.25, 0.375], ["O", "16d", 0, 0.25, 0.2955], ["O", "16f", 0.1855, 0.4355, 0.125]], "relaxed_in": "r²SCAN", "starting_structure": "a calculated one from the Alexandria database"}, "ground_state": {"method": "r²SCAN", "program": "dft", "energy_above_hull_meV_per_atom": 12, "magnetic_order": "none"}, "notes_on_the_results": {"notes": ["The Born charges, as means over directions and each element's atoms, are 2.57 for Sr, 2.94 for Pt and −2.02 for O. A line's dipole needn't follow from the mean Born charges, since their principal values run from −3.96 to −0.73 for O.", "The lowest vibration at Γ, at 16i cm⁻¹, is too near zero to tell whether the crystal would distort.", "The remaining notes are on the crystal's structure and ground state.", "In our tests on compounds of Rh, Ir, Pd, Pt or Au with oxygen or a halogen, so narrow a gap in r²SCAN was typically 45 to 65% narrower than HSE06's, which may itself be too wide."]}, "run_times": {"this_property": ["r²SCAN DFPT Γ-point phonons, permittivity and Born charges with their ground state (28 atoms, 64 k-points, further k-points of its own for the field's response): 4.5 min on 16 vCPUs (Intel Xeon).", "r²SCAN DFPT Γ-point phonons with their ground state (28 atoms, 243 k-points): 9.8 min on 16 vCPUs (Intel Xeon).", "Together these used 3.8 vCPU-hours."]}}